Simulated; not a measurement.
{"formula": "Ba2PdOsO6", "space_group": "C2/m", "property": "Mössbauer parameters", "of": {"nucleus": "189Os"}, "method": {"name": "r²SCAN", "program": "dft", "known_error": "These runs use the DFT code's usual PAW data, as the ground state did."}, "notes": ["The parameters are for atoms at rest. Velocities are for the γ ray of 36.2 keV. The coupling is eQVzz, for the ground level's tabulated quadrupole moment Q of +860 mb (Stone, IAEA, INDC(NDS)-0833, 2021).", "The hyperfine field rests on the calculated magnetic order, leaves out its orbital and dipolar parts, which can be as large, and isn't given as a value. It has hardly been tested at this nucleus, and may be several times off.", "The isomer shift is against a source of ¹⁸⁹Ir, from the density at the nucleus by a straight line that is fitted to the measured shifts of 5 sites. So few sites, none of them in an alloy, make the known error itself unsure, and three of them are complex ions, which we calculated in salts of our own choice. We haven't compared this nucleus's calculated couplings with measured ones.", "Spin–orbit coupling is left out, which can move the gradients at and beside Os. In our tests it moved some heavy elements' by next to nothing, and Bi's in Bi₂Se₃ by over half.", "The gradients are those of the magnetic state, whose order, uneven filling of the orbitals or slight distortion can give a site a gradient or an asymmetry that the structure's symmetry forbids.", "The gradient at Os depends on how its open d shell is filled, which spin–orbit coupling, left out here, can change. In our tests on four salts of Fe with nearly degenerate d orbitals, the splittings were mostly 1.6 to 3 times too large.", "The remaining notes are on the crystal's structure and ground state.", "Without a U, r²SCAN can turn an insulating oxide or halide with moments into a metal.", "The magnetic orders were compared without spin–orbit coupling, which is strong on Os, and can change which is lowest.", "r²SCAN can give a metal moments that are too large, or that the real one lacks, and can choose the wrong order."], "structure": {"cell": {"a": 11.032, "b": 5.43, "c": 5.235, "beta": 109.92}, "sites": [["Ba", "4i", 0.2315, 0, 0.7192], ["Pd", "2a", 0, 0, 0], ["Os", "2d", 0, 0.5, 0.5], ["O", "4i", 0.3227, 0, 0.2526], ["O", "8j", 0.0539, 0.2518, 0.3025]], "relaxed_in": "r²SCAN", "starting_structure": "a calculated one from the Alexandria database"}, "values": {"sites": {"Os": {"isomer_shift_mm_per_s": -0.86, "quadrupole_coupling_mm_per_s": -23.75, "Vzz_1e21_V_per_m2": -33.3, "asymmetry": 0.02, "Vzz_axis": "towards a neighbouring O", "contact_hyperfine_field_T": null}}}, "ground_state": {"method": "r²SCAN", "program": "dft", "energy_above_hull_meV_per_atom": 47, "magnetic_order": "antiferromagnetic"}, "notes_on_the_results": {"notes": ["At Os the calculation gives a contact hyperfine field of size 62.9 T.", "By Löwdin's projections in the DFT code, Os's d orbitals hold 5.62 electrons, and dxy + dx²−y² − (dxz + dyz)/2 − dz² is −0.34, with z along the axis of Vzz. These counts move charge from anions to cations, so they compare only between sites with like neighbours, and to about 0.03 electron. A positive imbalance makes Vzz more positive, but uneven p orbitals, which aren't counted, often outweigh it."]}, "run_times": {"this_property": ["r²SCAN single point with electric field gradients (20 atoms, 720 k-points, spin-polarised): 5.0 min on 16 vCPUs (Intel Xeon).", "r²SCAN single point with electric field gradients on a coarser k-mesh as a check (20 atoms, 324 k-points, spin-polarised): 64 s on 16 vCPUs (Intel Xeon).", "r²SCAN single point (20 atoms, 320 k-points, spin-polarised): 1.7 min on 16 vCPUs (Intel Xeon).", "Together these used 2.1 vCPU-hours."]}}